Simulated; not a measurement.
{"formula": "Cr2Al", "space_group": "P-3m1", "property": "orbital make-up of the electronic states", "method": {"name": "r²SCAN, with Löwdin's projections of the states", "program": "our DFT code", "known_error": "In our tests on 61 crystals, our DFT code and VASP agreed within 0.05 eV on a centre and 1 point on a share nine times in ten, but another choice of orbitals often changes a share by 10 to 60% of itself, and typically moves a centre by 0.1 eV, or by 0.3 for an early metal's d and 0.7 for a metal's p."}, "notes": ["Our DFT code projects the states on free atoms' orbitals, made orthogonal by Löwdin's method, and our own script averages over energy, so counts and shares are approximate.", "A shell's centre is the mean energy of the middle 80% of its filled states, over all its element's atoms, and its marks are the means around their 10% and 90% points. Its count includes its share of the bonds, so a formally empty shell has one too.", "Energies are from the Fermi level, and states are counted down to −17 eV. A shell may have gaps between its marks, so its centre is a mean and needn't be a level. Weight in a distant band can pull a mark far out, and the centre too.", "Densities of states are of both spins, and are converged to about 5%, except beside narrow peaks and in dips. Those at the Fermi level are averaged over about 0.1 eV, so beside a steep edge they take in its tail.", "The rest of the states lies in shells that aren't named, such as most elements' outer s, or in no orbital, as between the atoms. Most metals' empty p shells aren't projected on, so their neighbours' counts and shares take in part of that weight.", "The remaining notes are on the crystal's structure and ground state.", "r²SCAN puts the magnetic metals Cr, Fe and Co too low in energy beside many of their compounds, so one that has been made can seem unstable, most of all where that element is among its competing phases.", "r²SCAN can give a metal moments that are too large, or that the real one lacks, and can choose the wrong order.", "r²SCAN's large moments on Cr made several metals' volumes over 5% too large in our tests."], "values": {"filled_shells": {"Cr 3d": {"electrons_per_atom": 5.1, "centre_eV": -2.53, "lower_mark_eV": -4.3, "upper_mark_eV": -1.3}, "Al 3p": {"electrons_per_atom": 2.5, "centre_eV": -3.84, "lower_mark_eV": -6.9, "upper_mark_eV": -1.3}}, "states_at_the_fermi_level_per_eV_per_atom": 0.044, "mean_states_per_eV_per_atom_in_ranges_from_the_fermi_level": {"−1.5 to 0 eV": 0.44, "−0.3 to 0 eV": 0.043, "0 to 0.3 eV": 0.12, "0 to 1.5 eV": 1.0}, "shares_at_the_fermi_level_percent": {"Cr 3d": 77, "Al 3p": 13, "the rest": 10}, "states_at_the_fermi_level_per_eV_per_atom_of_its_element": {"Cr 3d": 0.051, "Al 3p": 0.017}}, "structure": {"cell": {"a": 4.226, "c": 2.61}, "sites": [["Cr", "2d", "1/3", "2/3", 0.3706], ["Al", "1a", 0, 0, 0]], "relaxed_in": "r²SCAN", "starting_structure": "a calculated one from the Alexandria database"}, "ground_state": {"method": "r²SCAN", "program": "our DFT code", "energy_above_hull_meV_per_atom": 8, "magnetic_order": "antiferromagnetic"}, "notes_on_the_results": {"notes": ["Within 1.5 eV of the Fermi level the density of states, per eV and atom and averaged over about 0.1 eV, is highest (1.85) at +1.35 eV. Within 1.5 eV of the Fermi level it is lowest (0.030) at −0.10 eV."]}, "run_times": {"this_property": ["Our DFT code, r²SCAN single point with density of states (6 atoms, 700 k-points, 4,212-point k-mesh for the density of states, spin-polarised): 11 s on 16 vCPUs (AMD EPYC)."]}}